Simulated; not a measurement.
{"formula": "ZnPtO3", "space_group": "R-3", "property": "lattice thermal conductivity", "of": {"temperature_K": 300}, "method": {"name": "the phonons' Boltzmann equation with three-phonon, four-phonon and isotope scattering, and wave-like tunnelling between branches, on forces from r²SCAN", "program": "The DFT code, phono3py 4.13 and FourPhonon 1.3, with our own scripts for the force constants", "known_error": "In our test of r²SCAN near 300 K on 44 crystals that are bonded in three dimensions, it lay typically 13% above single crystals' measured values and 50% above polycrystals', and one in ten was off by a factor of 2."}, "notes": ["The conductivity is a mean over directions, for the perfect lattice as it is at 0 K, whether or not that survives to this temperature.", "The force constants were fitted to the forces in 142 randomly displaced supercells, with Born charges found by perturbation theory with r²SCAN.", "The strongest bonds set the cubic forces' share, which says little of a loosely held atom.", "The carriers' medians are weighted by the heat that each mode carries, and that of the free path needn't be the product of the other two. These medians follow whichever modes still carry the heat, so more scattering can raise them.", "Branches are counted from the lowest at each wavevector.", "The phonons' mesh has 1,089 wavevectors, and a listed mode's share of the heat is that of all its equivalent wavevectors together. The modes nearest Γ also stand for the longer waves that the mesh misses, so their shares, and those of the lowest frequencies, depend on the mesh.", "Tunnelling between branches is in the conductivity, and is left out of the shares of the heat and of the medians.", "The crystal is taken as perfectly ordered, and any mixing of its elements on one kind of site, as in a solid solution, would usually lower the conductivity, and greatly if their masses differ widely.", "Wavevectors q are in the reciprocal axes of the conventional cell.", "The values leave out spin–orbit coupling.", "The remaining notes are on the crystal's structure and ground state.", "The gap of an oxide of Zn, Cd, In or tetravalent Sn in r²SCAN is often half the real one."], "values": {"conductivity_W_per_m_K": 13, "conductivity_by_axis_W_per_m_K": {"a": 15, "b": 15, "c": 8.0}, "isotopically_pure_conductivity_W_per_m_K": 13, "conductivity_in_100_nm_grains_W_per_m_K": 7.3, "conductivity_by_axis_within_one_100_nm_grain_W_per_m_K": {"a": 8.6, "b": 8.6, "c": 4.6}, "frequency_below_which_heat_is_carried_in_100_nm_grains_cm-1": {"50%": 76, "90%": 184}, "percent_of_heat_by_the_lowest_three_branches_in_100_nm_grains": 74, "lattice_thermal_diffusivity_mm2_per_s": 4.4, "isochoric_heat_capacity_MJ_per_m3_K": 2.88, "heat_carriers": {"median_free_path_nm": 60, "median_speed_km_per_s": 2.8, "median_lifetime_ps": 19, "percent_of_heat_capacity_that_carries_half_the_heat": 1.1}, "frequency_below_which_heat_is_carried_cm-1": {"50%": 61, "90%": 153}, "percent_of_heat_by_frequency_cm-1": {"0 to 40": 31, "40 to 60": 19, "60 to 80": 21, "80 to 100": 11, "100 to 120": 4, "120 to 140": 3, "140 to 160": 3, "160 to 180": 3, "180 to 200": 2, "over 200": 4}, "percent_of_heat_by_branch": {"1": 22, "2": 42, "3": 20, "4": 3, "5": 1, "6": 1, "7 to 30": 10}, "modes_that_carry_the_most_heat": [{"branch": 2, "at": "q = (1/11, 0, 0)", "equivalent_wavevectors": 6, "frequency_cm-1": 21, "speed_km_per_s": 3.3, "lifetime_ps": 200, "percent_of_heat": 6.1}, {"branch": 3, "at": "q = (1/11, 0, 0)", "equivalent_wavevectors": 6, "frequency_cm-1": 39, "speed_km_per_s": 5.7, "lifetime_ps": 57, "percent_of_heat": 5.1}, {"branch": 2, "at": "q = (1/11, 1/11, 0)", "equivalent_wavevectors": 6, "frequency_cm-1": 35, "speed_km_per_s": 3.2, "lifetime_ps": 120, "percent_of_heat": 2.9}, {"branch": 1, "at": "q = (0, 1/11, 1/3)", "equivalent_wavevectors": 6, "frequency_cm-1": 24, "speed_km_per_s": 3.5, "lifetime_ps": 77, "percent_of_heat": 2.7}, {"branch": 2, "at": "q = (1/11, 0, 1/3)", "equivalent_wavevectors": 6, "frequency_cm-1": 27, "speed_km_per_s": 2.8, "lifetime_ps": 110, "percent_of_heat": 2.4}, {"branch": 2, "at": "q = (0, 1/11, 1/3)", "equivalent_wavevectors": 6, "frequency_cm-1": 28, "speed_km_per_s": 2.9, "lifetime_ps": 88, "percent_of_heat": 2.1}, {"branch": 3, "at": "q = (1/11, 1/11, 0)", "equivalent_wavevectors": 6, "frequency_cm-1": 66, "speed_km_per_s": 5.5, "lifetime_ps": 26, "percent_of_heat": 1.8}, {"branch": 3, "at": "q = (1/11, 0, 1/3)", "equivalent_wavevectors": 6, "frequency_cm-1": 51, "speed_km_per_s": 5.0, "lifetime_ps": 22, "percent_of_heat": 1.6}], "heat_capacity_weighted_anharmonic_linewidth_percent_of_frequency": 1.0, "cubic_forces_at_classical_thermal_displacements_percent_of_harmonic": 13, "four_phonon_percent_of_heat_carrying_phonons_scattering": 10, "tunnelling_percent_of_conductivity": 2}, "structure": {"cell": {"a": 5.228, "c": 13.752}, "sites": [["Zn", "6c", 0, 0, 0.1297], ["Pt", "6c", 0, 0, 0.3409], ["O", "18f", 0.0128, 0.3125, 0.2524]], "relaxed_in": "r²SCAN", "starting_structure": "a calculated one from the Alexandria database"}, "ground_state": {"method": "r²SCAN", "program": "dft", "energy_above_hull_meV_per_atom": 40, "magnetic_order": "none"}, "notes_on_the_results": {"notes": ["The conductivity would be 12% higher without four-phonon scattering, and 2% lower in the relaxation-time approximation.", "Our own correction for the longest sound waves, which phono3py's mesh samples poorly, gives 11% of the conductivity.", "The grains' walls are taken to scatter every phonon. The conductivity in grains includes 0.22 W/(m K) of tunnelling, which was calculated again with the walls' scattering added to the modes' widths. The values by axis within one grain include tunnelling.", "By the fitted force constants, the lowest optical mode at Γ is 122 cm⁻¹, moving the atoms mostly along c, with 88% of its kinetic energy on Zn and 11% on Pt; and the lowest mode of the waves that double the cell, at q = (0, 0, 3/2), is 47 cm⁻¹, moving the atoms mostly perpendicular to c, with 72% of its kinetic energy on Pt, 15% on O and 13% on Zn. A mode can be low because its atoms are heavy, so these shares needn't show which atom is held most loosely.", "A separate calculation of its harmonic spectrum, by frozen waves, found no imaginary mode at its own wavevectors."]}, "run_times": {"this_property": ["Drawing of randomly displaced supercells: 2 s on 4 vCPUs (AMD EPYC).", "r²SCAN single point, 144 runs: from 10 s (30 atoms, 9 k-points) to 23 s (50 atoms, 9 k-points) on 4 vCPUs (AMD EPYC), summing to 41 min.", "r²SCAN single point, 2 runs (50 atoms, 12 k-points): 7 to 10 s each on 16 vCPUs (AMD EPYC).", "r²SCAN DFPT permittivity and Born charges with their ground state (10 atoms, 5×5×5 k-mesh, further k-points of its own for the field's response): 14 s on 4 vCPUs (AMD EPYC 9R45).", "phono3py and FourPhonon, phonon Boltzmann transport with three-phonon scattering and randomly sampled four-phonon processes, after a fit of force constants to given forces (10 atoms, 1,089 three-phonon q-points): 3.7 min on 16 vCPUs (Intel Xeon).", "Together these used 3.8 vCPU-hours."]}}